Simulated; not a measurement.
{"formula": "CaAgSbTe3", "space_group": "P2_1/m", "property": "self-trapping of a carrier as a small polaron", "of": {"carrier": "electron"}, "method": {"name": "r²SCAN+rVV10 supercell at one k-point, searched from several distortions in PBEsol, with the carrier's self-interaction avoided by taking its energy from an orbital of the distorted, neutral cell and its forces from a run with a twentieth of it", "program": "VASP 6.6.1, with our DFT code for the permittivities", "known_error": "In 34 cases in oxides and halides, of which only three were free holes, it agreed with measurement on whether a carrier traps itself."}, "notes": ["A starting distortion around a single atom was calculated for Sb and Ca, and for no other element.", "Only a few of the crystal's bonds and sites were distorted, so a trap elsewhere isn't ruled out.", "The values leave out spin–orbit coupling.", "The remaining notes are on the crystal's structure and ground state.", "r²SCAN+rVV10 puts Cu's and Ag's filled d levels too high, so such a compound's gap is typically 0.6 to 1.1 eV too narrow, and can close.", "With spin–orbit coupling a gap in r²SCAN+rVV10 is usually too narrow, so it needn't be nearer the real one than the gap without."], "structure": {"cell": {"a": 8.771, "b": 4.334, "c": 9.632, "beta": 102}, "sites": [["Ag", "2e", 0.0758, 0.25, 0.0797], ["Ca", "2e", 0.1802, 0.25, 0.7575], ["Sb", "2e", 0.6698, 0.25, 0.6532], ["Te", "2e", 0.0972, 0.25, 0.3831], ["Te", "2e", 0.5792, 0.25, 0.3379], ["Te", "2e", 0.7372, 0.25, 0.9901]], "relaxed_in": "r²SCAN+rVV10", "starting_structure": "a calculated one from the Alexandria database"}, "values": {"trapping_energy_eV": 0.0}, "ground_state": {"method": "r²SCAN+rVV10", "program": "our DFT code", "energy_above_hull_meV_per_atom": 73, "magnetic_order": "none"}, "notes_on_the_results": {"notes": ["The supercell has 48 atoms, and its images lie 11.6 Å apart. In that cell, at one mean-value k-point, away from Γ, VASP relaxed four starting distortions with PBEsol, in which none bound the electron, and then the likeliest of them with r²SCAN+rVV10. In r²SCAN+rVV10, at that k-point, the undistorted cell's lowest empty orbital is 47% on Sb, 42% on Te and 9% on Ca, counting only what lies within spheres about the atoms, which would miss much of it if it is s-like.", "No self-trapped electron was found. From the likeliest starting structure it spread too far to count as localised in both functionals, even when the forces that it exerts on the atoms were artificially increased. So the trapping energy is given as 0. A large polaron, wider than the cell, isn't ruled out."]}, "run_times": {"this_property": ["Our DFT code, r²SCAN single point, 2 runs (12 atoms): 12 s (30 k-points) and 23 s (120 k-points) on 4 vCPUs (AMD EPYC).", "Our DFT code, r²SCAN single point with band energies (12 atoms, 72 k-points, bands at 92 k-points): 21 s on 16 vCPUs (AMD EPYC).", "Our DFT code, r²SCAN single point with band energies, 2 runs (12 atoms, 72 k-points): 26 s (bands at 21 k-points) and 29 s (bands at 11 k-points) on 4 vCPUs (AMD EPYC).", "Our DFT code, r²SCAN DFPT Γ-point phonons, permittivity and Born charges with their ground state (12 atoms, 72 k-points, 216-point k-mesh for the density and further k-points of its own for the field's response): 8.4 min on 16 vCPUs (Intel Xeon)."]}}